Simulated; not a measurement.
{"formula": "Sr2YFe2AlO7", "space_group": "Ima2", "property": "electric field gradients and quadrupole couplings", "method": {"name": "r²SCAN+U (U = 2.5 eV on Fe)", "program": "dft", "known_error": "In our tests on 74 crystals, none a known magnet or with a U, 83 quadrupole couplings lay typically 10% from the measured ones, but small ones can be far off, and in four salts with nearly degenerate d orbitals Fe's Mössbauer splittings were mostly 1.6 to 3 times too large."}, "notes": ["The gradients are for atoms at rest. Vzz is the tensor's principal value of largest size. A coupling is the size of eQVzz/h, for the isotope's tabulated quadrupole moment Q (Stone, IAEA, INDC(NDS)-0833, 2021). A site's number counts its element's sites in the structure's order.", "The gradients are those of the magnetic state, whose order, uneven filling of the orbitals or slight distortion can give a site a gradient or an asymmetry that the structure's symmetry forbids. Where it makes a site's atoms differ, the largest is given. An NQR line leaves out the hyperfine field of that order, which would split it.", "The remaining notes are on the crystal's structure and ground state.", "In our tests on oxides, the gap in r²SCAN with a U missed measured ones by 0.5 eV on average, and was about as often too wide as too narrow.", "r²SCAN+U can choose the wrong magnetic order, or give one to a crystal that really has none."], "caution": "The crystal's structure or ground state is in some doubt; see the notes after the results.", "values": {"sites": {"Sr": {"Vzz_1e21_V_per_m2": -3.82, "asymmetry": 0.47, "isotope": "87Sr", "quadrupole_coupling_size_MHz": 28.2, "highest_NQR_line_MHz": 4.62}, "Y": {"Vzz_1e21_V_per_m2": -6.1, "asymmetry": 0.18}, "Fe": {"Vzz_1e21_V_per_m2": -9.35, "asymmetry": 0.36}, "Al": {"Vzz_1e21_V_per_m2": -2.68, "asymmetry": 0.22, "Vzz_axis": "along a", "isotope": "27Al", "quadrupole_coupling_size_MHz": 9.5, "highest_NQR_line_MHz": 2.82}, "O1": {"Vzz_1e21_V_per_m2": 3.22, "asymmetry": 0.64, "isotope": "17O", "quadrupole_coupling_size_MHz": 1.99, "highest_NQR_line_MHz": 0.559}, "O2": {"Vzz_1e21_V_per_m2": 3.04, "asymmetry": 0.27, "isotope": "17O", "quadrupole_coupling_size_MHz": 1.88, "highest_NQR_line_MHz": 0.556}, "O3": {"Vzz_1e21_V_per_m2": 3.18, "asymmetry": 0.32, "isotope": "17O", "quadrupole_coupling_size_MHz": 1.97, "highest_NQR_line_MHz": 0.579}, "O4": {"Vzz_1e21_V_per_m2": 3.33, "asymmetry": 0.31, "isotope": "17O", "quadrupole_coupling_size_MHz": 2.06, "highest_NQR_line_MHz": 0.608}}}, "structure": {"cell": {"a": 21.856, "b": 5.763, "c": 5.529}, "sites": [["Sr", "8c", 0.1558, 0.0207, 0], ["Y", "4a", 0, 0, 0.0243], ["Fe", "8c", 0.0812, 0.5049, 1.0072], ["Al", "4b", 0.25, 0.5719, 0.0086], ["O", "4b", 0.25, 0.6803, 0.3119], ["O", "8c", 0.063, 0.2017, 0.7775], ["O", "8c", 0.0724, 0.7037, 0.7208], ["O", "8c", 0.1806, 0.0693, 0.4604]], "relaxed_in": "r²SCAN+U (U = 2.5 eV on Fe)", "starting_structure": "a calculated one from the Materials Project"}, "ground_state": {"method": "r²SCAN+U", "program": "dft", "energy_above_hull_meV_per_atom": 62, "magnetic_order": "antiferromagnetic"}, "notes_on_the_results": {"notes": ["By Löwdin's projections, Al's p orbital along the axis of Vzz holds 0.46 electrons, and the two across it 0.42 each on average. These counts move charge from anions to cations, so they compare only between sites with like neighbours, and to about 0.03 electron. In our tests an imbalance of under 0.2 electron followed the gradient poorly.", "The remaining notes are on the crystal's structure and ground state.", "The lowest calculated mixture of competing phases rests on the fitted energy of Fe, with which that metal's compounds are usually off by 0.1 eV for each of its atoms, and seldom by over 0.3. Alloys and other metal-rich compounds of Fe are left out in r²SCAN+U, and one of them might lower the mixture.", "The electrons with a U may settle in several states, and this is the lowest that a search found in this cell."]}, "run_times": {"this_property": ["r²SCAN+U single point with electric field gradients (26 atoms, 147 k-points, spin-polarised): 91 s on 16 vCPUs (AMD EPYC).", "r²SCAN+U single point (26 atoms, 147 k-points, spin-polarised): 2.0 min on 16 vCPUs (AMD EPYC).", "Together these used 56 vCPU-minutes."]}}